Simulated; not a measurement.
{"material": "amorphous Si₈₂Ca₁₈ oxide", "family": "silicate glasses and oxynitrides", "design": {"base": "Si", "second": "Ca", "second_percent": 18, "third": null, "third_percent": 0, "fourth": null, "fourth_percent": 0, "nitrogen": 0}, "nominal_atomic_percent": {"Ca": 6.38, "O": 64.54, "Si": 29.08}, "method": "One cell of this glass, which learned potentials quenched from the melt and DFT then relaxed. One cell's values scatter about the glass's. Springs kept the hot anions from pairing. So fast a quench leaves more disorder than a real glass has, and the composition may really crystallise or unmix. VASP then calculated the cells in r²SCAN+rVV10 at one k-point, without spin. A cell counts as relaxed if no force is over 0.15 eV/Å. A learned potential proposes how the ions follow a strain or a field, and directions in which it slides are pinned. That can leave one cell's modulus a fifth too high. The moduli are Voigt's averages, an upper bound. Neighbours are counted within 1.32 times the cation's usual distance to its three nearest anions, and their means are over the cations. The mean bond length averages each kind of bond's median. The formation energy is from the elements' crystals and molecules, whose runs had their own cutoff and k-meshes, with no correction. The electrons' responses are plain r²SCAN's. The spectrum is of independent electrons on a finer mesh, with the empty bands raised by HSE06's shift. Tauc's line is fitted where α is 30,000 to 200,000 per cm, and no gap is given where it ends well below the cells' lowest transitions. The index is at 633 nm, from ε∞ in a finite field, with that spectrum's dispersion.", "check_against_measurements": {"summary": "Against measurements on dense films and bulk glasses of oxides and oxynitrides, this method's mean error, and its root-mean-square error in a change, were: density 1% low and 5% (45 cases); Young's modulus 18% low and 21% (29 cases); index 1% high and 3% (34 cases); dielectric constant κ 3% low and 37% (76 cases); Tauc gap 13% low and 23% (31 cases, and 1 with no value). Over amorphous materials of all sorts, they were 1% high and 2% for 50 bond lengths, and 1% high and 13% for 53 coordination numbers. No formation energy or thermal conductivity was compared.", "properties": {"density": {"bar": "met", "least_change_taken_as_resolved": "12%"}, "Young's modulus": {"bar": "missed, with an error in a change of 21% (23% among films), against a bar of 11% and 64% for predicting no change", "least_change_taken_as_resolved": "26%"}, "refractive index": {"bar": "missed, with an error in a change of 4.1% among films, against a bar of 3.5% and 19% for predicting no change", "least_change_taken_as_resolved": "7%"}, "dielectric constant κ": {"bar": "missed, with an error in a change of 37% (45% among films), against a bar of 15% and 90% for predicting no change", "least_change_taken_as_resolved": "45%"}, "Tauc gap": {"bar": "missed, with an error in a change of 23%, against a bar of 9% and 39% for predicting no change", "least_change_taken_as_resolved": "26%"}, "mean bond length": {"bar": "missed, with an error in a change of 2.7% among films, against a bar of 2% and 22% for predicting no change", "least_change_taken_as_resolved": "4%"}, "mean coordination number": {"bar": "missed, with an error in a change of 13% (15% among films), against a bar of 10% and 69% for predicting no change", "least_change_taken_as_resolved": "17%"}}}, "atoms_in_the_cell": {"Ca": 6, "O": 64, "Si": 29}, "density_g_per_cm3": 2.42, "youngs_modulus_gpa": 61.631, "mean_coordination": 4.229, "mean_bond_length_angstrom": 1.786, "formation_energy_ev_per_atom": -3.027, "static_dielectric_constant": 5.726, "refractive_index": 1.521, "tauc_gap_ev": 6.808, "bulk_modulus_gpa": 34.247, "shear_modulus_gpa": 25.678, "electronic_dielectric_constant": 2.284, "hse06_gap_between_levels_at_gamma_ev": 5.651, "failures": [], "structure_from_the_learned_potential": {"cubic_cell_side_angstrom": 11.3, "positions_angstrom": {"Ca": [[11.209, 4.511, 3.961], [3.678, 0.439, 8.932], [6.362, 0.242, 7.113], [2.226, 2.147, 6.134], [9.229, 8.444, 7.577], [3.126, 6.478, 5.748]], "O": [[7.558, 10.904, 10.276], [6.616, 4.339, 7.984], [0.795, 7.213, 6.811], [7.948, 8.76, 0.954], [6.344, 3.639, 10.427], [1.367, 4.044, 10.75], [0.69, 0.122, 1.483], [1.604, 8.253, 4.637], [2.587, 1.676, 10.341], [8.743, 5.897, 7.832], [0.495, 10.465, 9.604], [3.898, 3.545, 3.435], [0.04, 2.154, 9.584], [11.217, 5.534, 8.491], [6.592, 3.169, 4.129], [5.772, 3.575, 1.677], [8.136, 4.304, 0.931], [8.581, 9.787, 3.851], [2.263, 9.364, 6.688], [0.233, 2.419, 4.884], [7.312, 8.396, 9.757], [10.55, 8.65, 5.306], [0.471, 8.955, 0.466], [2.512, 6.018, 8.287], [6.513, 11.076, 5.005], [5.558, 5.548, 3.518], [4.072, 0.081, 6.677], [10.52, 11.228, 4.975], [9.804, 3.349, 7.799], [5.678, 7.467, 1.658], [7.93, 4.602, 5.775], [3.411, 4.337, 6.488], [6.459, 6.685, 6.694], [8.848, 2.102, 5.122], [8.876, 6.643, 11.212], [6.588, 8.374, 4.656], [10.959, 9.53, 2.897], [5.593, 9.535, 0.091], [8.702, 1.814, 9.649], [3.548, 5.725, 1.951], [5.454, 1.964, 8.465], [4.682, 8.642, 6.427], [9.148, 4.178, 3.561], [5.409, 10.268, 8.87], [2.239, 9.362, 2.279], [10.717, 5.085, 0.996], [11.077, 2.529, 0.911], [1.514, 3.993, 2.127], [3.885, 7.647, 3.623], [3.485, 10.077, 4.488], [1.957, 3.346, 8.311], [11.244, 9.637, 7.299], [7.372, 1.755, 0.612], [9.467, 4.47, 10.04], [7.307, 9.201, 7.041], [2.045, 5.319, 4.188], [10.194, 0.598, 7.909], [9.795, 8.758, 10.04], [6.275, 9.912, 2.611], [0.864, 7.806, 9.44], [10.037, 1.298, 2.905], [4.286, 4.311, 9.094], [1.548, 0.615, 7.615], [9.603, 0.399, 0.438]], "Si": [[6.968, 9.897, 4.094], [9.285, 5.126, 0.199], [10.113, 9.817, 4.246], [0.557, 3.919, 0.82], [1.037, 6.665, 8.324], [0.311, 11.046, 8.058], [6.364, 8.923, 1.372], [0.767, 9.837, 1.784], [10.008, 1.996, 8.718], [1.557, 2.701, 9.79], [8.29, 0.878, 10.912], [4.724, 6.64, 2.637], [7.348, 5.372, 7.034], [2.776, 4.655, 2.935], [10.255, 1.488, 4.52], [8.149, 3.508, 4.58], [6.904, 3.309, 0.576], [5.494, 3.915, 3.226], [6.387, 9.788, 9.988], [0.807, 8.721, 6.104], [6.285, 8.268, 6.243], [3.102, 4.486, 8.038], [2.784, 8.863, 3.703], [5.669, 3.451, 8.974], [0.119, 9.026, 10.214], [8.491, 8.149, 10.862], [10.673, 1.078, 1.453], [9.791, 4.81, 8.512], [3.679, 9.954, 6.117]]}}, "structure_relaxed_by_dft": {"cubic_cell_side_angstrom": 11.258, "positions_angstrom": {"Ca": [[11.255, 4.54, 4.043], [3.64, 0.399, 8.985], [6.37, 0.232, 7.21], [2.29, 2.038, 6.157], [9.26, 8.315, 7.488], [3.211, 6.481, 5.747]], "O": [[7.601, 10.785, 10.035], [6.568, 4.212, 7.83], [0.848, 7.191, 6.757], [7.935, 8.841, 0.983], [6.422, 3.719, 10.335], [1.365, 4.058, 10.697], [0.662, 0.098, 1.395], [1.625, 8.271, 4.604], [2.528, 1.654, 10.351], [8.635, 5.889, 7.776], [0.28, 10.385, 9.614], [3.927, 3.597, 3.392], [11.255, 2.196, 9.53], [11.143, 5.524, 8.362], [6.638, 3.186, 4.008], [5.736, 3.57, 1.585], [8.228, 3.977, 0.94], [8.558, 9.809, 3.863], [2.272, 9.364, 6.669], [0.295, 2.411, 4.881], [7.154, 8.244, 9.841], [10.518, 8.605, 5.287], [0.442, 8.846, 0.487], [2.509, 5.974, 8.267], [6.485, 10.989, 5.129], [5.615, 5.576, 3.41], [4.039, 0.15, 6.691], [10.533, 11.195, 4.975], [9.706, 3.365, 7.745], [5.659, 7.55, 1.604], [7.907, 4.645, 5.672], [3.437, 4.312, 6.456], [6.308, 6.608, 6.648], [8.854, 2.121, 5.083], [8.578, 6.515, 0.182], [6.614, 8.334, 4.673], [10.931, 9.499, 2.894], [5.605, 9.703, 0.14], [8.628, 1.836, 9.584], [3.556, 5.774, 1.902], [5.429, 1.903, 8.548], [4.673, 8.65, 6.402], [9.225, 4.188, 3.527], [5.329, 10.14, 8.83], [2.255, 9.362, 2.251], [10.677, 5.095, 0.981], [11.067, 2.533, 0.903], [1.528, 4.031, 2.127], [3.925, 7.671, 3.608], [3.493, 10.104, 4.476], [1.972, 3.305, 8.275], [11.208, 9.586, 7.276], [7.135, 1.595, 0.462], [9.403, 4.572, 9.995], [7.313, 9.069, 7.108], [2.109, 5.387, 4.166], [10.123, 0.618, 7.84], [9.7, 8.475, 10.048], [6.233, 9.951, 2.68], [0.86, 7.766, 9.39], [10.035, 1.279, 2.891], [4.292, 4.291, 9.067], [1.526, 0.583, 7.693], [9.504, 0.439, 0.421]], "Si": [[6.955, 9.875, 4.143], [9.208, 5.043, 0.266], [10.094, 9.793, 4.243], [0.566, 3.937, 0.823], [1.04, 6.63, 8.27], [0.251, 10.988, 8.066], [6.349, 9.02, 1.401], [0.765, 9.789, 1.761], [9.935, 2.013, 8.655], [1.531, 2.692, 9.761], [8.207, 0.822, 10.784], [4.742, 6.682, 2.582], [7.267, 5.33, 6.95], [2.803, 4.703, 2.903], [10.267, 1.495, 4.5], [8.179, 3.527, 4.507], [6.868, 3.2, 0.515], [5.518, 3.94, 3.136], [6.345, 9.709, 9.94], [0.832, 8.706, 6.069], [6.262, 8.221, 6.254], [3.11, 4.451, 8.006], [2.812, 8.879, 3.68], [5.668, 3.424, 8.94], [0.033, 8.907, 10.205], [8.362, 8.01, 10.915], [10.622, 1.082, 1.412], [9.706, 4.824, 8.458], [3.684, 9.972, 6.107]]}}, "run_times": ["melt and quench on the learned potential PET-MAD-S 1.6 (with VASP's single points, to correct its pressure), 6 runs (99 to 101 atoms): 4,565 to 6,835 s each on 4 vCPUs (AMD EPYC, Intel Xeon).", "r²SCAN+rVV10 relaxation in VASP, 6 runs (99 to 101 atoms): 615 to 2,117 s each on 16 vCPUs (AMD EPYC).", "r²SCAN response to a field in VASP, 4 runs (99 to 101 atoms): 809 to 2,072 s each on 16 vCPUs (AMD EPYC, Intel Xeon).", "r²SCAN+rVV10 force constants in VASP, 4 runs (99 to 101 atoms): 473 to 941 s each on 16 vCPUs (AMD EPYC, Intel Xeon).", "r²SCAN+rVV10 elastic constants in VASP, 6 runs (99 to 101 atoms): 702 to 1,150 s each on 16 vCPUs (AMD EPYC, Intel Xeon).", "HSE06 levels in VASP, 4 runs (99 to 101 atoms): 124 to 231 s each on 16 vCPUs (AMD EPYC).", "r²SCAN optical spectrum in VASP, 4 runs (99 to 101 atoms): 560 to 824 s each on 16 vCPUs (AMD EPYC).", "r²SCAN response to a field in VASP (again, by damped steps, as the Born charges had missed their sum rule) (99 atoms): 1,522 s on 16 vCPUs (AMD EPYC)."]}